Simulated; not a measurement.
{"formula": "Ni2ZrGa", "space_group": "Fm-3m", "property": "surface energy and work function", "of": {"face": "(1 1 1)", "terminations": ["half a plane of Ni, with Zr at 0.88 Å beneath it as cut", "half a plane of Ni, with Ga at 0.88 Å beneath it as cut"]}, "method": {"name": "r²SCAN on a slab", "program": "dft", "known_error": "In our r²SCAN tests, work functions were 0.2 eV too low on average and up to 0.7 (37 faces of 16 crystals), and five elements' mean surface energies within 21% of measurement; compounds' are untested."}, "notes": ["The slab has no spin, so any moment that Ni would take up at the face is left out.", "The surface stress is rough: in our test on one face of a metal, it went from 0.8 to 1.9 N/m with the mesh and the thickness.", "The cut leaves half of one plane on each side, and a face that ends in a whole plane can have very different values.", "The cut breaks 18.8 Ni–Ga (2.63 Å), 18.8 Ni–Ni (3.03 Å), 18.8 Ni–Zr (2.63 Å) and 18.8 Zr–Ga (3.03 Å) bonds per nm², for the two new faces together.", "The slab's two sides differ, so its energy and stress are their means, and any pair of numbers is in the order of the terminations.", "The slab is bare and stoichiometric. A learned potential (PET-OMat) chose its cut and starting positions, from which r²SCAN relaxed it, with its middle held. A reconstruction may have been missed, and no other thickness was tried.", "The remaining notes are on the crystal's structure and ground state.", "A real form can lie above another if it is made at high pressure or temperature. DFT can also misrank two forms, as r²SCAN puts rutile above anatase, and hcp Co above bcc."], "caution": "The crystal's structure or ground state is in some doubt; see the notes after the results.", "values": {"mean_surface_energy_J_per_m2": 2.03, "work_function_eV": [3.59, 4.49], "mean_tensile_surface_stress_averaged_over_directions_N_per_m": 3.3, "outer_atoms_move_out_from_slab_middle_A": [{"Ni": -0.4}, {"Ni": -0.32}]}, "structure": {"cell": {"a": 6.063}, "sites": [["Ni", "8c", 0.25, 0.25, 0.25], ["Zr", "4a", 0, 0, 0], ["Ga", "4b", 0.5, 0.5, 0.5]], "relaxed_in": "r²SCAN", "starting_structure": "a measured one from the Crystallography Open Database", "slab": {"atoms": 32, "thickness_A": 14.0, "surface_cell": {"a": 4.29, "b": 7.43, "gamma": 90.0}}}, "ground_state": {"method": "r²SCAN", "program": "dft", "energy_above_hull_meV_per_atom": 66, "magnetic_order": "none"}, "notes_on_the_results": {"notes": ["Another cut of this face gives 1.96 J/m², as the mean of its two sides.", "Another cut of this face gives 1.97 J/m².", "The remaining notes are on the crystal's structure and ground state.", "The crystal lies 66 meV per atom above another structure of this formula, one from OQMD in space group P6_3/mmc."]}, "run_times": {"this_property": ["The learned potential PET-OMat, first guess at the structure, which DFT may not use (4 atoms): 8 s on 4 vCPUs (AMD EPYC).", "The learned potential PET-OMat, screening and relaxations of candidate slabs, 3 runs (at most 112 atoms): from 30 s (1 face) to 2.2 min (8 faces) on 16 vCPUs, summing to 3.4 min.", "r²SCAN relaxation in a fixed cell, 6 runs (cell with vacuum): from 20 s (20 atoms, 81 k-points, 5 steps) to 86 s (40 atoms, 45 k-points, 9 steps) on 16 vCPUs (AMD EPYC), summing to 4.9 min.", "r²SCAN single point, 7 runs: from 17 s (20 atoms, 169 k-points, cell with vacuum) to 84 s (32 atoms, 104 k-points, cell with vacuum) on 16 vCPUs (AMD EPYC), summing to 5.0 min.", "r²SCAN single point, 4 runs: from 43 s (4 atoms, 3,211 k-points) to 82 s (4 atoms, 3,627 k-points) on 4 vCPUs (AMD EPYC), summing to 3.8 min.", "Together these used 3.8 vCPU-hours.", "These runs were for 6 cuts of its faces together."]}}